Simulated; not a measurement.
{"formula": "Na2LiAs2", "space_group": "C2/m", "property": "electric field gradients and quadrupole couplings", "method": {"name": "r²SCAN", "program": "dft", "known_error": "In our tests on 74 crystals, 83 quadrupole couplings of various elements lay typically 10% from the measured ones, and within 25% four times in five, though small ones can be far off."}, "notes": ["The gradients are for atoms at rest. Vzz is the tensor's principal value of largest size. A coupling is the size of eQVzz/h, for the isotope's tabulated quadrupole moment Q (Stone, IAEA, INDC(NDS)-0833, 2021). A site's number counts its element's sites in the structure's order."], "structure": {"cell": {"a": 11.059, "b": 4.359, "c": 10.249, "beta": 119.36}, "sites": [["Na", "4i", 0.01, 0, 0.1826], ["Na", "4i", 0.1896, 0, 0.6012], ["Li", "4i", 0.2749, 0, 0.1257], ["As", "4i", 0.3749, 0, 0.9398], ["As", "4i", 0.4884, 0, 0.61]], "relaxed_in": "r²SCAN", "starting_structure": "a calculated one from the Alexandria database"}, "values": {"sites": {"Na1": {"Vzz_1e21_V_per_m2": 0.67, "asymmetry": 0.26, "isotope": "23Na", "quadrupole_coupling_size_MHz": 1.68, "highest_NQR_line_MHz": 0.851}, "Na2": {"Vzz_1e21_V_per_m2": -0.52, "asymmetry": 0.36, "isotope": "23Na", "quadrupole_coupling_size_MHz": 1.3, "highest_NQR_line_MHz": 0.664}, "Li": {"Vzz_1e21_V_per_m2": -0.06, "asymmetry": 0.14, "isotope": "7Li", "quadrupole_coupling_size_MHz": 0.06, "highest_NQR_line_MHz": 0.03}, "As1": {"Vzz_1e21_V_per_m2": 19.3, "asymmetry": 0.23, "Vzz_axis": "towards a neighbouring As", "isotope": "75As", "quadrupole_coupling_size_MHz": 145, "highest_NQR_line_MHz": 73.0}, "As2": {"Vzz_1e21_V_per_m2": 13.8, "asymmetry": 0.67, "Vzz_axis": "towards a neighbouring As", "isotope": "75As", "quadrupole_coupling_size_MHz": 104, "highest_NQR_line_MHz": 55.6}}}, "ground_state": {"method": "r²SCAN", "program": "dft", "energy_above_hull_meV_per_atom": 39, "magnetic_order": "none"}, "notes_on_the_results": {"notes": ["By Löwdin's projections, As1's p orbital along the axis of Vzz holds 1.08 electrons, and the two across it 1.57 each on average; As2's p orbital along the axis of Vzz holds 1.07 electrons, and the two across it 1.50 each on average. These counts move charge from anions to cations, so they compare only between sites with like neighbours, and to about 0.03 electron. In our tests such counts followed large changes of a gradient, but not always those of about 10%.", "At Na1, Na2 and Li, a coarser mesh of k-points may change the gradient by up to a quarter, or by 0.04 × 10²¹ V/m² where it is small."]}, "run_times": {"this_property": ["r²SCAN single point with electric field gradients, 2 runs (10 atoms): 25 s (900 k-points) and 53 s (2,100 k-points) on 16 vCPUs (Intel Xeon).", "r²SCAN single point (10 atoms, 432 k-points): 23 s on 16 vCPUs (Intel Xeon).", "Together these used 27 vCPU-minutes."]}}